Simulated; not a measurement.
{"formula": "C19H9F6O3P", "space_group": "R-3c", "property": "spin–orbit splittings at the band edges", "method": {"name": "r²SCAN with spin–orbit coupling", "program": "dft", "known_error": "In our tests on 11 semiconductors with no atom heavier than tellurium, r²SCAN's split-off energies were typically 5% under the measured ones (in Carrier and Wei, arXiv:cond-mat/0403409), while its gaps are usually too narrow, and its spin splittings have had only one test against measurement (Sakano et al., arXiv:1205.3005)."}, "notes": ["The bands, and so the gap, were made self-consistent with spin–orbit coupling, with no atom moved.", "The crystal has an inversion, which with time reversal keeps every level twofold, so no band's spins are split.", "The remaining notes are on the crystal's structure and ground state.", "In a crystal of molecules, the gap in r²SCAN+rVV10 was typically 35 to 45% narrower than by G₀W₀ in our tests."], "structure": {"cell": {"a": 12.756, "c": 16.429}, "sites": [["C", "6a", 0, 0, 0.25], ["C", "18e", 0.1088, 0, 0.25], ["C", "18e", 0.3227, 0, 0.25], ["C", "36f", 0.0067, 0.4513, 0.9122], ["C", "36f", 0.1075, 0.2181, 0.7481], ["H", "18e", 0.4077, 0, 0.25], ["H", "36f", 0.0783, 0.5289, 0.5914], ["P", "6b", 0, 0, 0], ["O", "18e", 0.7828, 0, 0.25], ["F", "36f", 0.0511, 0.1192, 0.057]], "relaxed_in": "r²SCAN+rVV10", "starting_structure": "a measured one from the Crystallography Open Database"}, "values": {"r²SCAN_gap_without_the_coupling_eV": 2.01, "r²SCAN_gap_with_the_coupling_eV": 2.01, "valence_top_at": "Γ", "conduction_bottom_at": "Γ", "valence_spin_splitting_meV": 0, "valence_spin_splitting_coefficient_α_eV_Å": 0, "conduction_spin_splitting_meV": 0, "conduction_spin_splitting_coefficient_α_eV_Å": 0}, "ground_state": {"method": "r²SCAN+rVV10", "program": "dft", "energy_above_hull_meV_per_atom": 194, "magnetic_order": "none"}, "notes_on_the_results": {"notes": ["Without the coupling, neither edge is a threefold level that lies clear of the other bands, so no split-off energy is given.", "The remaining notes are on the crystal's structure and ground state.", "Its volume ends 5% smaller than in the measured structure from which it began. The calculation leaves out thermal and zero-point expansion."]}, "run_times": {"this_property": ["r²SCAN single point, 2 runs (76 atoms): 17 s (54 k-points) and 19 s (3×3×3 k-mesh) on 16 vCPUs (Intel Xeon).", "r²SCAN single point with band energies, 2 runs (76 atoms, 3×3×3 k-mesh): 21 s (bands at 3 k-points) and 22 s (bands at 24 k-points) on 16 vCPUs (Intel Xeon).", "r²SCAN+SOC single point with band energies (76 atoms, 3×3×3 k-mesh, with a search for the band edges over many further k-points): 47 s on 16 vCPUs (Intel Xeon).", "Together these used 34 vCPU-minutes."]}}